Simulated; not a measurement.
{"formula": "PbVO2(SeO3)F", "space_group": "Pbca", "property": "relaxed structure and ground state", "method": {"name": "PBE+U (U = 2.4 eV on V)", "program": "dft", "in_general": "The crystal is relaxed with density functional theory in a plane-wave PAW code, using PBE+U, with spin. That is PBE, a GGA functional, with Dudarev's U of 2.4 eV on V, 2.8 eV on Cr, 3.9 eV on Mn, 3.5 eV on Fe, 3.32 eV on Co, 6.2 eV on Ni, 4.38 eV on Mo and 6.2 eV on W. DFT starts from a learned potential's guess (PET-MAD or PET-OMat) where that lies near the starting structure, and from the starting structure too where the guess goes far. A few collinear magnetic orders are tried wherever a moment survives, and the relaxation keeps the starting symmetry unless such an order, or an order of the orbitals, lowers it. All this is at 0 K, for perfectly ordered crystals, without zero-point energy, spin–orbit coupling or long-range dispersion forces. Each U acts on the metal's d orbitals, made orthogonal to its neighbours' orbitals. The values are those that Wang et al. use (2021, Sci. Rep. 11, 15496), but we refitted V's, Cr's and Fe's to measured enthalpies, since theirs act on other orbitals and are too strong on these. With a U the d electrons can settle in several states. So where a magnetic ion's electrons have a choice of orbitals, or a magnet has little or no gap, the DFT code searches for the lowest state within the cell. Where its orbitals have less symmetry than the crystal, the atoms are free to follow.", "caveats": ["Spin–orbit coupling, which is left out, may narrow this gap. In our tests on 186 insulators with lead, pooled over methods from PBE and r²SCAN to hybrids and G₀W₀, it took 0.3 eV off the gap in the median, and up to 1.4.", "The reference energies of O₂, F₂, Cl₂ and each metal with a U, and most values of U, were fitted to measured formation enthalpies, which may have included this crystal's."]}, "values": {"volume_Å3_per_atom": 15.35, "density_g_per_cm3": 5.24, "formation_energy_eV_per_atom": -1.92, "band_gap_eV": 2.92, "least_direct_gap_eV": 2.92, "magnetic_order": "none"}, "structure": {"cell": {"a": 8.336, "b": 13.226, "c": 10.023}, "sites": [["Pb", "8c", 0.149, 0.1703, 0.2411], ["V", "8c", 0.0845, 0.5962, 0.9508], ["Se", "8c", 0.1807, 0.5905, 0.5545], ["O", "8c", 0.0491, 0.0151, 0.3744], ["O", "8c", 0.1359, 0.6101, 0.392], ["O", "8c", 0.1324, 0.1523, 0.5686], ["O", "8c", 0.1821, 0.6656, 0.8437], ["O", "8c", 0.2342, 0.0389, 0.0583], ["F", "8c", 0.0975, 0.6981, 0.1039]], "relaxed_in": "PBE+U (U = 2.4 eV on V)", "starting_structure": "a measured one from the Crystallography Open Database", "before_relaxation": {"space_group": "Pbca", "cell": {"a": 8.147, "b": 13.026, "c": 9.812}, "sites": [["Pb", "8c", 0.142, 0.1733, 0.2343], ["V", "8c", 0.0827, 0.5972, 0.9502], ["Se", "8c", 0.1724, 0.5891, 0.55], ["O", "8c", 0.0449, 0.0155, 0.3717], ["O", "8c", 0.1336, 0.6076, 0.3845], ["O", "8c", 0.1411, 0.152, 0.5681], ["O", "8c", 0.1766, 0.6664, 0.8364], ["O", "8c", 0.2279, 0.04, 0.054], ["F", "8c", 0.0977, 0.7014, 0.0997]]}}, "measured": ["Measured at an unlisted temperature: a = 8.147 Å, b = 13.026 Å and c = 9.812 Å (Cao et al., Inorganic Chemistry, 2014; COD 4340647). The relaxed volume is 6.1% larger. In the measured cell, the relaxed fractional coordinates put every atom within 0.10 Å of its measured place."], "notes_on_the_results": {"notes": ["Relaxed PbVO₂(SeO₃)F: space group Pbca, 72 atoms in the primitive cell, 15.35 Å³ per atom, 5.24 g/cm³", "Neighbours: Pb has 6 O at 2.48 to 2.92 Å and 2 F at 2.55 and 2.60 Å [1 more O at 3.29 Å]. V has 5 O (2 at 1.63 to 1.69, 2 at 1.96 to 2.00 and 1 at 2.34 Å, the nearest two 106° apart) and 1 F at 2.05 Å [VO₅F octahedron, uneven bonds, angles 76 to 106°]. Se has 3 O (1 at 1.69 and 2 at 1.77 Å) [SeO₃ trigonal pyramid]. O1 has 2 V at 1.69 and 2.34 Å (98° apart) and 1 Pb at 2.59 Å. O2 has 1 Se at 1.69 Å and 2 Pb at 2.48 and 2.84 Å. O3 and O5 have 1 Se at 1.77 Å, 1 V at 1.96 to 2.00 Å (Se–O–V 123 to 129°) and 1 Pb at 2.62 to 2.92 Å. O4 has 1 V at 1.63 Å and 1 Pb at 2.78 Å (V–O–Pb 159°). F has 1 V at 2.05 Å and 2 Pb at 2.55 and 2.60 Å. The shortest V–V distance is 3.07 Å and Pb–V 3.78 Å.", "Formation energy: −1.920 eV per atom, from fcc Pb (space group Fm-3m), V's fitted energy, trigonal Se (space group P3_121), O₂'s fitted energy and F₂'s fitted energy.", "Magnetism: no moments survive from a start with parallel spins.", "Occupations of the d shells' natural orbitals, out of 1 for each spin, with U = 2.4 eV on V: V, 0.38, 0.35, 0.31, 0.30, 0.27 in both spins.", "Band gap (PBE+U): 2.92 eV, direct, at Γ. Spin–orbit coupling, which is left out, may narrow this gap. In our tests on 186 insulators with lead, pooled over methods from PBE and r²SCAN to hybrids and G₀W₀, it took 0.3 eV off the gap in the median, and up to 1.4."]}, "run_times": {"this_calculation": ["The learned potential PET-OMat, first guess at the structure, which DFT may not use (72 atoms): 13 s on 4 vCPUs (Intel Xeon).", "PBE+U single point (72 atoms, 12 k-points, spin-polarised): 44 s on 16 vCPUs (Intel Xeon).", "PBE+U relaxation, 2 runs (72 atoms): 42 s (36 k-points, 2 steps) and 63 s (12 k-points, 10 steps) on 16 vCPUs (Intel Xeon).", "PBE+U single point with band energies, 2 runs (72 atoms, 36 k-points): 38 s (bands at 4 k-points) and 64 s (bands at 28 k-points) on 16 vCPUs (Intel Xeon).", "Together these used 68 vCPU-minutes."]}}